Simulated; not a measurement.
{"material": "amorphous Zn₇₀Zr₃₀ oxide", "nominal_atomic_percent": {"O": 56.52, "Zn": 30.43, "Zr": 13.04}, "how_its_cells_were_made": "The learned potential PET-MAD-S 1.6 cooled 6 melts of about 100 atoms (starting temperature 3200 to 4000 K) at 70 to 88 K/ps, with its pressure corrected to DFT's, to 45% of their starting temperature, and then to 300 K in a few ps. VASP, in r²SCAN+rVV10 without spin, then relaxed each glass's atoms and volume at 0 K. Springs kept the hot anions from pairing. So fast a quench leaves more disorder than a real glass has, and the composition may really crystallise or unmix.", "cell": "Number 3 of 6. One cell's values scatter about the glass's.", "atoms_in_the_cell": {"O": 56, "Zn": 30, "Zr": 13}, "structure": {"method": "A learned potential's quench, last relaxed in r²SCAN+rVV10 by our DFT code.", "cubic_cell_side_angstrom": 10.692, "positions_angstrom": {"O": [[9.67, 9.39, 2.77], [9.72, 1.85, 9.49], [2.04, 6.44, 6.78], [4.34, 8.36, 3.98], [4.89, 1.59, 0.69], [4.08, 6.71, 1.59], [7.07, 0.37, 3.2], [1.29, 3.64, 4.99], [3.21, 9.0, 7.0], [3.69, 0.69, 3.19], [2.14, 6.6, 4.09], [4.42, 2.69, 5.55], [8.95, 5.01, 1.62], [3.58, 4.08, 3.23], [6.2, 5.0, 0.3], [10.31, 4.93, 6.93], [1.39, 2.66, 8.83], [0.77, 1.46, 3.5], [6.88, 3.39, 5.38], [9.2, 1.67, 1.72], [4.44, 1.96, 8.27], [6.66, 0.64, 6.61], [9.51, 0.32, 5.45], [10.05, 6.35, 4.23], [1.76, 8.01, 9.56], [10.67, 9.97, 0.08], [1.81, 1.15, 6.1], [8.68, 4.74, 9.33], [6.76, 8.01, 1.57], [9.95, 7.67, 8.02], [8.28, 9.8, 8.02], [5.93, 4.3, 7.97], [7.43, 7.54, 9.46], [7.67, 5.94, 6.56], [1.53, 9.48, 2.54], [9.31, 3.25, 4.13], [9.35, 2.58, 6.96], [0.61, 8.72, 5.34], [3.54, 9.39, 0.63], [7.09, 1.97, 9.22], [9.41, 7.4, 0.39], [1.09, 4.06, 1.79], [7.91, 10.09, 0.18], [6.63, 5.94, 3.78], [8.07, 8.75, 5.27], [5.41, 9.8, 9.17], [1.45, 1.37, 0.72], [1.05, 6.92, 1.72], [0.69, 5.1, 9.71], [6.12, 3.07, 2.75], [4.59, 5.69, 5.61], [4.47, 7.04, 8.95], [5.59, 7.93, 6.54], [0.16, 10.29, 7.83], [2.66, 0.15, 9.12], [3.42, 4.44, 0.46]], "Zn": [[5.42, 1.17, 2.57], [8.26, 1.31, 0.02], [7.84, 9.54, 2.13], [1.67, 8.51, 0.69], [5.49, 7.29, 2.78], [4.55, 5.94, 10.46], [2.01, 2.93, 3.17], [6.36, 9.46, 7.46], [5.65, 6.13, 7.53], [6.29, 8.79, 10.54], [5.43, 0.99, 9.62], [1.86, 3.56, 10.56], [7.67, 6.32, 0.54], [7.83, 2.26, 3.27], [8.44, 6.37, 8.23], [1.03, 6.64, 8.44], [7.53, 10.64, 5.01], [8.48, 5.6, 3.36], [9.97, 3.45, 2.14], [8.38, 1.08, 7.85], [6.93, 3.94, 9.57], [2.72, 1.78, 7.71], [3.52, 9.48, 2.67], [10.47, 5.82, 0.59], [1.64, 9.94, 6.55], [6.95, 7.2, 5.31], [3.27, 1.33, 4.87], [5.08, 3.55, 1.12], [8.48, 4.28, 6.02], [3.23, 0.62, 0.5]], "Zr": [[9.6, 9.12, 6.51], [0.73, 0.68, 9.46], [5.32, 4.23, 4.38], [5.83, 2.53, 7.01], [0.33, 8.02, 3.42], [0.12, 0.29, 2.01], [2.61, 5.61, 2.2], [0.88, 5.5, 5.45], [10.57, 2.02, 5.31], [9.18, 8.8, 9.76], [3.64, 7.44, 5.66], [10.21, 3.73, 8.6], [3.52, 8.84, 9.04]]}}, "density": {"method": "The volume that VASP's r²SCAN+rVV10 gave after the learned potential's quench.", "known_error": "It was 4% from the measured density (root mean square) in 45 oxide glasses and dense films.", "g_per_cm3": 5.49}, "thermal_conductivity": {"method": "Calculated by the harmonic theory of Allen and Feldman, in r²SCAN+rVV10 without spin, by our plane-wave PAW DFT code. That relaxed the cell's atoms again at its volume, to 0.003 eV/Å, and found its force constants by perturbation theory, at 500 eV and Γ. They were interpolated to 4×4×4 wavevectors, with the long-ranged forces of the Born charges. A mode's diffusivity sums its couplings to the others by the heat flux, and we gave that sum's delta function a Gaussian's standard deviation of 0.98 meV, which is four spacings of the lower half of the modes. The modes have Bose–Einstein statistics, and the structure is frozen at every temperature. Anharmonicity, the long free paths of sound waves, any electrons' heat and a film's interfaces are left out.", "known_error": "It usually reads low, and it failed its check on films. For about 55 bulk oxide glasses at room temperature, it gave a median 0.8 of the measured value, and 0.65 to 1.1 for eight in ten. About a quarter of those were measured as diffusivities, which we multiplied by our own heat capacities. For 19 oxide and nitride films the median was 0.8 too, but that range was 0.5 to 1.6, and it predicted the changes between one laboratory's films no better than assuming none. In–Zn and In–Ga–Zn oxides read 0.45 to 0.75, and no oxide of Hf or Zr could be checked. Other temperatures are nearly unchecked, and the cold values can be much lower still, as Si₃N₄'s was at 100 K.", "at_300_k_w_per_m_k": 0.872, "along_x_y_and_z_at_300_k_w_per_m_k": [0.86, 0.903, 0.853], "by_temperature_w_per_m_k": {"100 K": 0.486, "150 K": 0.643, "200 K": 0.75, "250 K": 0.822, "300 K": 0.872, "400 K": 0.931, "500 K": 0.964, "600 K": 0.982}}, "dielectric_response": {"method": "Perturbation theory in r²SCAN+rVV10 by our DFT code, on a shifted 2×2×2 mesh, with the ions' part from the harmonic modes at Γ. One soft mode can dominate that part in a cell.", "known_error": "These weren't themselves checked against measurements. In 356 oxide cells both constants were a median 2% above those of a method in VASP, whose static constant erred by about 25% against measured oxides. That one was 1.6 to 1.8 times too high for five of nine films with much La or Zr, and only 0.4 to 0.6 of the four highest measured constants, those of Nb₂O₅, SrTa₂O₆, LaLuO₃ and a bismuth borate.", "electronic_dielectric_constant": 4.27, "static_dielectric_constant": 19.4, "mean_born_charges_e": {"O": -2.33, "Zn": 2.16, "Zr": 5.03}}, "run_times": ["r²SCAN+rVV10 relaxation, perturbation theory with a field and Allen–Feldman sums in our DFT code (99 atoms): 568 s on 16 vCPUs (AMD EPYC)."]}